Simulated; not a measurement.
{"material": "Pd(001) on CuAlO₂(01−12) (delafossite structure)", "family": "metal films on oxides and halides", "design": {"metal": "Pd(001)", "substrate": "CuAlO2(01-12)"}, "interface": "Pd(001) on CuAlO₂(01−12) (delafossite structure)", "metal_structure": "fcc", "model": "A clean film on a clean face, at 0 K. It is strained to a common cell with at least six of its atoms to a layer, and never to a smaller one or a multiple of that, even where the two lattices match, so it usually meets the face at many different sites. The work of adhesion is the work to part them, or twice the metal's surface energy if that is less. The contact angle follows from it by the Young–Dupré equation.", "method": "r²SCAN+rVV10 with PAW at 450 eV, in the DFT code. The learned potential PET-MAD searched for the face's reconstruction and the film's placing, and DFT relaxed the lowest that it found, with the ceramic's lower half held and the film's outer layers rigid. There is no dipole correction. Each material's crystal and surface energy, and an insulator's band edges, were calculated once beforehand, and aren't among this design's timed runs.", "check_against_measurements": {"summary": "The work of adhesion was compared with published wetting, mostly read at second hand (Harding 1970, Ogino 1973, Li 1992, Gladkikh 2015, and others). Nearly all is of liquid drops, whose works were divided by 0.78, the median ratio of the liquids' measured tensions to the calculated surface energies. On 46 pairs, changes were 0.73 J/m² off, against 0.84 for predicting none, but changes of substrate alone were no better than predicting none, and Fe, Co and Ni on silica came out about 1 J/m² too low. So the least change is supported only for a change of metal. A single contact angle, fitted to all pairs, does better, at 0.60. Pairs that reacted in the laboratory were left out, though some are allowed here, such as Ti on MgO. The angle was not scored, and the height and the barrier are unchecked. Three pairs that were found later, on Y₂O₃ and BaTiO₃, were missed by 0.4 to 0.6 J/m², and leave those figures nearly as they are. Only 16 of the listed crystals were compared, so the rest are unchecked, as are films of Sb, Bi and compounds.", "properties": {"work of adhesion": {"bar": "missed, with an error in a change of 0.73 J/m² where at most 0.45 was allowed, and 73% of signs right where 80% were needed", "least_change_taken_as_resolved": "0.8 J/m²"}}, "failed": {"a work of adhesion's change between two substrates": "an error in a change of 0.68 J/m², against a bar of 0.45 and 0.60 for predicting no change"}}, "work_of_adhesion_J_per_m2": 1.44, "work_to_part_J_per_m2": 1.44, "work_to_part_before_sides_relax_J_per_m2": 1.71, "work_to_part_by_PET_MAD_J_per_m2": 0.94, "given_back_as_sides_relax_J_per_m2": {"film": 0.04, "ceramic": 0.22}, "contact_angle_degrees": 108, "metal_surface_energy_J_per_m2": 2.1, "ceramic_surface_energy_mean_of_both_faces_J_per_m2": 1.3, "first_layer_above_highest_ceramic_atom_angstrom": 2.02, "first_layer_to_nearest_ceramic_atom": {"Pd–O": {"least_angstrom": 2.2, "mean_angstrom": 2.65, "film_atoms": 9, "film_atoms_near_the_least": 4, "near_means_within_angstrom": 0.35}, "Pd–Al": {"least_angstrom": 2.63, "mean_angstrom": 3.08, "film_atoms": 9, "film_atoms_near_the_least": 4, "near_means_within_angstrom": 0.35}, "Pd–Cu": {"least_angstrom": 2.6, "mean_angstrom": 3.01, "film_atoms": 9, "film_atoms_near_the_least": 6, "near_means_within_angstrom": 0.35}}, "in_the_top_angstrom_of_a_cell_of_the_bare_face": "2 O, 1 Cu and 1 Al", "area_angstrom2": 66.6, "film_principal_strains": [0.006, -0.0285], "angle_as_laid_between_film_shortest_in_plane_bond_and_face_shortest_repeat_degrees": 46.0, "k_mesh": [3, 3, 1], "electron_barrier_with_HSE06_edges_eV": 2.05, "ceramic_HSE06_gap_on_its_mesh_eV": 3.52, "barrier_range_over_the_middle_atoms_eV": 0.27, "barrier_definition": "The bulk's HSE06 conduction edge, lined up on the electrostatic potential at the slab's middle atoms, less the slab's r²SCAN+rVV10 Fermi level. The range is the span of those atoms' line-ups. That span is between single sites of a thin, relaxed slab, and isn't the mean's error. In 173 test designs the innermost atoms alone moved the mean by at most about 0.25 eV.", "bulk_HSE06_and_r2SCAN_edges_seconds_on_16_CPUs": 15, "crystals": ["CuAlO₂ is indexed in R-3m, with a = 2.836 Å, c = 16.919 Å, as DFT relaxed it. It started from the Materials Project's entry mp-3748, which PET-MAD relaxed first."], "structure_relaxed_by_PET_MAD": {"cell_angstrom": [[5.671, 5.872, 0.0], [-5.671, 5.872, 0.0], [0.0, 0.0, 27.102]], "elements": ["O", "O", "O", "O", "Al", "Al", "Al", "Al", "Cu", "Cu", "Cu", "Cu", "O", "O", "O", "O", "O", "O", "O", "O", "Al", "Al", "Al", "Al", "Cu", "Cu", "Cu", "Cu", "O", "O", "O", "O", "O", "O", "O", "O", "Cu", "Cu", "Cu", "Cu", "Al", "Al", "Al", "Al", "O", "O", "O", "O", "O", "O", "O", "O", "Al", "Al", "Al", "Al", "Cu", "Cu", "Cu", "Cu", "O", "O", "O", "O", "Pd", "Pd", "Pd", "Pd", "Pd", "Pd", "Pd", "Pd", "Pd", "Pd", "Pd", "Pd", "Pd", "Pd", "Pd", "Pd", "Pd", "Pd", "Pd", "Pd", "Pd", "Pd", "Pd", "Pd", "Pd", "Pd", "Pd", "Pd", "Pd", "Pd", "Pd", "Pd", "Pd", "Pd", "Pd", "Pd"], "positions_angstrom": [[2.835, 3.139, 5.5], [-0.001, 3.139, 5.5], [-0.001, 9.011, 5.5], [-2.836, 3.139, 5.5], [-1.418, 9.975, 6.074], [1.417, 4.103, 6.074], [1.417, 9.975, 6.074], [-1.418, 4.103, 6.074], [-2.836, 7.232, 6.016], [-0.0, 1.36, 6.016], [-0.0, 7.232, 6.016], [2.835, 7.232, 6.016], [2.835, 5.404, 6.424], [-0.0, 5.404, 6.424], [-0.0, 11.276, 6.424], [-2.836, 5.404, 6.424], [-1.418, 9.716, 7.895], [1.418, 3.844, 7.895], [1.418, 9.716, 7.895], [-1.418, 3.844, 7.895], [2.835, 5.018, 8.34], [-0.0, 5.018, 8.34], [-0.0, 10.89, 8.34], [-2.836, 5.018, 8.34], [-1.418, 7.926, 8.383], [1.418, 2.053, 8.383], [1.418, 7.926, 8.383], [-1.418, 2.053, 8.383], [-1.418, 6.143, 8.871], [-4.253, 6.143, 8.871], [1.418, 6.143, 8.871], [4.253, 6.143, 8.871], [2.836, 4.55, 10.218], [-0.001, 4.544, 10.218], [-0.0, 10.418, 10.218], [-2.836, 4.54, 10.218], [-2.832, 8.639, 10.717], [0.014, 2.761, 10.709], [-0.01, 8.635, 10.71], [2.834, 8.632, 10.71], [4.254, 5.694, 10.735], [1.417, 5.69, 10.734], [-4.253, 5.679, 10.735], [-1.419, 5.676, 10.735], [-2.834, 6.846, 11.203], [0.007, 0.978, 11.216], [-0.005, 6.849, 11.211], [2.834, 6.854, 11.226], [4.264, 5.292, 12.612], [1.404, 5.286, 12.615], [-4.24, 5.277, 12.629], [-1.428, 5.278, 12.635], [-2.833, 6.514, 13.06], [0.021, 0.619, 13.081], [-0.02, 6.496, 13.071], [2.832, 6.47, 13.093], [-1.441, 9.405, 13.192], [1.451, 3.526, 13.214], [1.403, 9.397, 13.317], [-1.411, 3.531, 13.352], [-1.417, 7.586, 13.534], [1.421, 1.704, 13.552], [1.413, 7.55, 13.573], [-1.416, 1.678, 13.568], [4.722, 10.829, 15.598], [6.468, 8.784, 15.702], [2.69, 12.595, 15.737], [2.737, 9.009, 15.677], [4.49, 6.839, 15.653], [0.7, 10.784, 15.56], [6.698, 12.649, 15.65], [8.457, 10.613, 15.473], [4.673, 14.548, 15.688], [4.662, 12.672, 17.662], [6.574, 10.753, 17.613], [8.401, 8.753, 17.668], [2.714, 10.766, 17.676], [4.62, 8.834, 17.668], [6.445, 6.81, 17.659], [0.844, 8.801, 17.659], [2.754, 6.848, 17.702], [4.579, 4.852, 17.606], [4.621, 10.743, 19.656], [6.512, 8.786, 19.656], [2.731, 12.701, 19.656], [2.731, 8.786, 19.656], [4.621, 6.828, 19.656], [0.84, 10.743, 19.656], [6.512, 12.701, 19.656], [8.402, 10.743, 19.656], [4.621, 14.658, 19.656], [4.621, 12.701, 21.602], [6.512, 10.743, 21.602], [8.402, 8.786, 21.602], [2.731, 10.743, 21.602], [4.621, 8.786, 21.602], [6.512, 6.828, 21.602], [0.84, 8.786, 21.602], [2.731, 6.828, 21.602], [4.621, 4.871, 21.602]]}, "structure_relaxed_by_DFT": {"cell_angstrom": [[5.671, 5.872, 0.0], [-5.671, 5.872, 0.0], [0.0, 0.0, 27.102]], "elements": ["O", "O", "O", "O", "Al", "Al", "Al", "Al", "Cu", "Cu", "Cu", "Cu", "O", "O", "O", "O", "O", "O", "O", "O", "Al", "Al", "Al", "Al", "Cu", "Cu", "Cu", "Cu", "O", "O", "O", "O", "O", "O", "O", "O", "Cu", "Cu", "Cu", "Cu", "Al", "Al", "Al", "Al", "O", "O", "O", "O", "O", "O", "O", "O", "Al", "Al", "Al", "Al", "Cu", "Cu", "Cu", "Cu", "O", "O", "O", "O", "Pd", "Pd", "Pd", "Pd", "Pd", "Pd", "Pd", "Pd", "Pd", "Pd", "Pd", "Pd", "Pd", "Pd", "Pd", "Pd", "Pd", "Pd", "Pd", "Pd", "Pd", "Pd", "Pd", "Pd", "Pd", "Pd", "Pd", "Pd", "Pd", "Pd", "Pd", "Pd", "Pd", "Pd", "Pd", "Pd"], "positions_angstrom": [[2.835, 3.139, 5.5], [-0.001, 3.139, 5.5], [-0.001, 9.011, 5.5], [-2.836, 3.139, 5.5], [-1.418, 9.975, 6.074], [1.417, 4.103, 6.074], [1.417, 9.975, 6.074], [-1.418, 4.103, 6.074], [-2.836, 7.232, 6.016], [-0.0, 1.36, 6.016], [-0.0, 7.232, 6.016], [2.835, 7.232, 6.016], [2.835, 5.404, 6.424], [-0.0, 5.404, 6.424], [-0.0, 11.276, 6.424], [-2.836, 5.404, 6.424], [-1.418, 9.716, 7.895], [1.418, 3.844, 7.895], [1.418, 9.716, 7.895], [-1.418, 3.844, 7.895], [2.835, 5.018, 8.34], [-0.0, 5.018, 8.34], [-0.0, 10.89, 8.34], [-2.836, 5.018, 8.34], [-1.418, 7.926, 8.383], [1.418, 2.053, 8.383], [1.418, 7.926, 8.383], [-1.418, 2.053, 8.383], [-1.418, 6.143, 8.871], [-4.253, 6.143, 8.871], [1.418, 6.143, 8.871], [4.253, 6.143, 8.871], [2.837, 4.545, 10.208], [-0.0, 4.538, 10.21], [0.002, 10.413, 10.21], [-2.834, 4.534, 10.212], [-2.834, 8.63, 10.697], [0.011, 2.755, 10.702], [-0.007, 8.628, 10.7], [2.834, 8.625, 10.706], [4.256, 5.689, 10.719], [1.419, 5.684, 10.718], [-4.251, 5.673, 10.721], [-1.417, 5.671, 10.72], [-2.833, 6.837, 11.189], [0.01, 0.973, 11.202], [-0.004, 6.842, 11.196], [2.835, 6.848, 11.211], [4.267, 5.272, 12.575], [1.407, 5.267, 12.581], [-4.239, 5.265, 12.611], [-1.423, 5.266, 12.617], [-2.828, 6.498, 13.027], [0.022, 0.599, 13.046], [-0.014, 6.478, 13.036], [2.836, 6.445, 13.059], [-1.445, 9.373, 13.092], [1.463, 3.497, 13.125], [1.404, 9.374, 13.253], [-1.411, 3.505, 13.281], [-1.415, 7.582, 13.481], [1.427, 1.697, 13.507], [1.42, 7.532, 13.532], [-1.414, 1.658, 13.521], [4.621, 10.764, 15.534], [6.472, 8.815, 15.58], [2.702, 12.644, 15.64], [2.725, 8.88, 15.583], [4.57, 6.794, 15.572], [0.795, 10.744, 15.505], [6.585, 12.612, 15.565], [8.444, 10.662, 15.4], [4.668, 14.607, 15.569], [4.633, 12.679, 17.555], [6.53, 10.746, 17.516], [8.401, 8.791, 17.548], [2.712, 10.746, 17.562], [4.613, 8.805, 17.553], [6.474, 6.819, 17.553], [0.835, 8.786, 17.549], [2.737, 6.814, 17.568], [4.607, 4.863, 17.514], [4.616, 10.744, 19.515], [6.506, 8.786, 19.515], [2.726, 12.701, 19.515], [2.726, 8.786, 19.515], [4.616, 6.829, 19.515], [0.835, 10.744, 19.515], [6.506, 12.701, 19.515], [8.397, 10.744, 19.515], [4.616, 14.658, 19.515], [4.616, 12.701, 21.461], [6.506, 10.744, 21.461], [8.397, 8.786, 21.461], [2.726, 10.744, 21.461], [4.616, 8.786, 21.461], [6.506, 6.829, 21.461], [0.835, 8.786, 21.461], [2.726, 6.829, 21.461], [4.616, 4.871, 21.461]]}, "run_times": ["search of a film's placings with PET-MAD (100 atoms): 58 s on 16 vCPUs (AMD EPYC).", "r²SCAN+rVV10 relaxation of a slab, 5 runs (36 to 100 atoms): 41 to 319 s each on 16 vCPUs (AMD EPYC).", "r²SCAN+rVV10 levels of a slab (100 atoms): 68 s on 16 vCPUs (Intel Xeon)."]}